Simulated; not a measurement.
{"formula": "ZrGa", "space_group": "Cmcm", "property": "relaxed structure and formation energy", "method": {"name": "r²SCAN", "program": "dft", "known_error": "On alloys and other crystals with few anions or none in our tests, it missed measured formation enthalpies by 0.05 eV per atom and volumes by 1.5% on average. Its competing phases and elements may have used any of our builds. Put on one zero, their energies agreed within 0.13 meV per atom in nine of ten, but about one magnetic run in fifty ended in another state."}, "notes": ["A learned potential took the relaxation's first steps, and DFT finished it. No distortion of lower symmetry was looked for, except any that an order of spins or orbitals brings, so the crystal may be unstable against one.", "The hull is built from a list of measured and predicted phases of these elements, in the same method. Most of those were relaxed by a learned potential and then loosely by DFT, which in a few left the potential's cell as it was.", "In our tests the cohesive energies of 22 transition metals missed by 0.4 eV per atom on average, and a compound carries its elements' errors in proportion.", "The states at the Fermi level are averaged over about 0.1 eV.", "The formation energy is relative to ω-Zr (lower in r²SCAN than its usual form) and α-Ga."], "structure": {"cell": {"a": 3.942, "b": 10.215, "c": 3.822}, "sites": [["Zr", "4c", 0, 0.1428, 0.25], ["Ga", "4c", 0, 0.4192, 0.25]], "relaxed_in": "r²SCAN", "before_relaxation": {"source": "a calculated one from the Alexandria database", "space_group": "Cmcm", "cell": {"a": 3.942, "b": 10.275, "c": 3.852}, "sites": [["Zr", "4c", 0, 0.1437, 0.25], ["Ga", "4c", 0, 0.4188, 0.25]]}}, "values": {"formation_energy_eV_per_atom": -0.724, "energy_above_hull_meV_per_atom": 0, "cohesive_energy_eV_per_atom": 4.99, "band_gap_eV": 0.0, "states_at_fermi_level_per_eV_per_atom": 0.54, "unenhanced_sommerfeld_coefficient_mJ_per_K2_per_mol_of_atoms": 1.27, "density_g_per_cm3": 6.95, "volume_Å3_per_atom": 19.24, "magnetic_order": "none", "dimensions_of_bonding": 3, "is_polar": false, "nearest_neighbours_Å": {"Ga–Ga": 2.53, "Zr–Ga": 2.82}, "neighbours": {"Zr": "7 Ga (5 at 2.82 and 2 at 3.02 Å) and 6 Zr (2 at 3.49 and 4 at 3.51 Å)", "Ga": "2 Ga at 2.53 Å (98° apart) and 7 Zr (5 at 2.82 and 2 at 3.02 Å)"}, "lowest_mixture_of_other_formulas": [{"formula": "Zr11Ga10", "space_group": "I4/mmm", "share_of_atoms": 0.656, "formation_energy_eV_per_atom": -0.664, "structure_is_by_analogy": true}, {"formula": "Zr5Ga6", "space_group": "Cmmm", "share_of_atoms": 0.344, "formation_energy_eV_per_atom": -0.685, "structure_is_from": "Alexandria"}], "energy_above_that_mixture_meV_per_atom": -53}, "measured": ["Measured on ZrGa (I41/amd): volume 19.20 Å³/atom (diffraction)."], "notes_on_the_results": {"notes": ["Another structure of this formula, a measured one (COD 1522708) in space group I4_1/amd, is level with the crystal, and has nearly the same volume.", "The relaxed crystal is itself among the listed phases, one built by analogy.", "No lower state came from starting with parallel or opposed spins."]}, "run_times": {"relaxation_and_ground_state": ["The learned potential PET-MAD, first guess at the structure, which DFT may not use (4 atoms): 11 s on 4 vCPUs (Intel Xeon).", "r²SCAN single point, 10 runs: from 4 s (4 atoms, 120 k-points, spin-polarised) to 11 s (8 atoms, 240 k-points, spin-polarised, light settings) on 4 vCPUs (AMD EPYC), summing to 70 s.", "r²SCAN single point (8 atoms, 200 k-points, spin-polarised, light settings): 9 s on 16 vCPUs (AMD EPYC).", "r²SCAN relaxation (4 atoms, 480 k-points, 6 steps): 9 s on 4 vCPUs (AMD EPYC).", "r²SCAN relaxation (4 atoms, 2,880 k-points, 6 steps): 17 s on 16 vCPUs (AMD EPYC).", "r²SCAN single point with band energies (4 atoms, 576 k-points, bands at 462 k-points): 9 s on 4 vCPUs (AMD EPYC).", "Together these used 14 vCPU-minutes."]}}